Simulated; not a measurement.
{"formula": "FeSi2", "space_group": "P4/mmm", "property": "surface energy and work function", "of": {"face": "(1 0 1)", "termination": "Si, with Fe at 0.54 Å beneath it as cut"}, "method": {"name": "r²SCAN on a slab", "program": "dft", "known_error": "In our r²SCAN tests, work functions were 0.2 eV too low on average and up to 0.7 (37 faces of 16 crystals), and five elements' mean surface energies within 21% of measurement; compounds' are untested."}, "notes": ["The surface stress is rough: in our test on one face of a metal, it went from 0.8 to 1.9 N/m with the mesh and the thickness.", "The slab is bare and stoichiometric. A learned potential (PET-OMat) chose its cut and starting positions, from which r²SCAN relaxed it. A reconstruction may have been missed, and no other thickness was tried.", "The remaining notes are on the crystal's structure and ground state.", "A real form can lie above another if it is made at high pressure or temperature. DFT can also misrank two forms, as r²SCAN puts rutile above anatase, and hcp Co above bcc.", "r²SCAN puts the magnetic metals Cr, Fe and Co too low in energy beside many of their compounds, so one that has been made can seem unstable, most of all where that element is among its competing phases."], "caution": "Some of these results are doubtful; see the notes after them.", "structure": {"cell": {"a": 2.684, "c": 5.102}, "sites": [["Fe", "1a", 0, 0, 0], ["Si", "2h", 0.5, 0.5, 0.2708]], "relaxed_in": "r²SCAN", "starting_structure": "a calculated one from the Materials Project", "slab": {"atoms": 15, "thickness_A": 11.9, "surface_cell": {"a": 2.68, "b": 5.76, "gamma": 90.0}}}, "values": {"surface_energy_J_per_m2": 1.67, "work_function_eV": 4.59, "tensile_surface_stress_averaged_over_directions_N_per_m": 0.7, "outer_atoms_move_out_from_slab_middle_A": {"Si": -0.09}}, "measured": ["Measured on FeSi2 (Cmce): work function 4.7 eV (film, ultraviolet photoelectron spectroscopy)."], "ground_state": {"method": "r²SCAN", "program": "dft", "energy_above_hull_meV_per_atom": 71, "magnetic_order": "ferromagnetic", "kind_of_order_is_decided_in_this_method": false}, "notes_on_the_results": {"notes": ["The slab loses the crystal's weak moments, of up to 0.18 μB, so its energy is counted from the crystal without them. A run can lose moments even where they would lower its energy, so a slab with moments may be lower.", "The cut breaks 25.9 Fe–Si (2.35 Å), 19.4 Si–Si (2.68 to 2.76 Å) and 6.5 Fe–Fe (2.68 Å) bonds per nm², for the two new faces together.", "The remaining notes are on the crystal's structure and ground state.", "The crystal lies 71 meV per atom above another structure of this formula, a measured one (COD 2106045) in space group Cmce.", "The magnetic order is undecided, since the lowest states are too close to rank with confidence. DFT often gives a metal weak moments that the real one lacks, so this one's may not be real."]}, "run_times": {"this_property": ["The learned potential PET-OMat, first guess at the structure, which DFT may not use (3 atoms): 9 s on 4 vCPUs (AMD EPYC).", "The learned potential PET-OMat, screening and relaxations of candidate slabs, 3 runs (at most 96 atoms): from 26 s (1 face) to 1.8 min (13 faces) on 16 vCPUs (AMD EPYC), summing to 2.9 min.", "r²SCAN relaxation in a fixed cell, 6 runs (spin-polarised, cell with vacuum): from 10 s (9 atoms, 196 k-points, 5 steps) to 69 s (24 atoms, 56 k-points, 5 steps) on 16 vCPUs (AMD EPYC), summing to 3.2 min.", "r²SCAN single point, 3 runs: from 10 s (15 atoms, 210 k-points, cell with vacuum) to 22 s (24 atoms, 126 k-points, cell with vacuum) on 16 vCPUs (AMD EPYC), summing to 46 s.", "r²SCAN single point, 6 runs: from 8 s (3 atoms, 5,733 k-points) to 30 s (3 atoms, 5,880 k-points, spin-polarised) on 4 vCPUs (AMD EPYC), summing to 98 s.", "Together these used 1.9 vCPU-hours.", "These runs were for 3 cuts of its faces together."]}}